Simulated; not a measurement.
{"film": "Cu", "face": "Cu(111)", "precursor": "[CuCl]3", "co_reactants": ["HI", "H2"], "about": "A calculated cycle of thermal atomic layer deposition (ALD), in growth on one face of the film itself, so it says nothing of nucleation on another material. Its values are calculated, and use a measurement only where they say so. The precursor and the process may never have been tried, and volatility wasn't calculated. * marks an adsorbed species, (g) a gas and (s) a solid. Formulas show which atoms are joined, and no multiple bonds.", "caveat": "In rev-vdW-DF2's tests of this slab with Cl, CO and an adatom, a finer k-mesh than the energies' moved an energy of adsorption by up to 0.02 eV (1.4%), a wider cell (where the site was the same) by 0.03 eV (2.2%), and more held layers by 0.04 eV (3.0%), where the percentages are of those energies' mean size.", "series": ["Thermal ALD on Cu(111) with HI and then H2, in which the metal's precursor changes", "Thermal ALD on Cu(111) from [CuCl]3, in which the co-reactant changes", "Thermal ALD from [CuCl]3 and HI and then H2, in which the film or its face changes"], "conditions": "[CuCl]3 at 10 Pa for 2 s, then HI at 100 Pa for 10 s, then H2 at 100 Pa for 10 s, each followed by 5 s in vacuum. Single CuCl units are in equilibrium with larger molecules, which are taken to land as such units with no barrier.", "method": {"slab": "The slab was cut from the crystal at rev-vdW-DF2's lattice (a = 3.608 Å), and is 6.2 Å thick, with its lowest 50% of atoms held.", "dft": "Plane-wave PAW DFT in our DFT code. Each adsorbed fragment and each step was calculated alone on a slab about 11 to 14 Å wide. Learned potentials proposed poses and paths, and rev-vdW-DF2 gave the structures and the adsorbates' harmonic vibrations. r²SCAN+rVV10, optB88-vdW and RPBE are single points on those. optB88-vdW is close kin to rev-vdW-DF2, so their agreement shows little. RPBE has no dispersion, and can leave a molecule unbound on those structures, which acts as a false barrier to its landing, so its kinetics means little for bulky precursors.", "network": "The steps were listed by rule: the loss of each ligand, the scissions of small fragments, chosen transfers of H and of ligands, and the ways to volatile products. A step outside that list may be faster. A metal complex or silane that any of our cycles doses is taken only in the pose in which it lands, even where a step makes it on the face. Some have a form that is lower by 0.2 to about 2 eV, so such a step can be far too slow.", "rates": "Harmonic transition-state theory, on the adsorbates' own modes less a saddle's lowest, with those under 50 cm⁻¹ raised to that, and ideal gases with their full entropy. There's no tunnelling, and equivalent paths count once. Diffusion and a molecule's landing in its adsorbed state are assumed to have no barrier. An atom joins or leaves a solid, with no barrier, as a bare adatom. On a flat face a lone one usually lies well above the solid, so the last ligand may leave more easily at a real step or island. A metal atom can also do so with one of the face's O, as at a kink, and in a further run with one halogen. Either can give etching, which may or may not be real. Where DFT's layers of a compound film's own elements, or of Al or Zn, gather into islands, atoms also pass straight between those and the solids, which can speed etching as well as growth, though a step's values are a lone adatom's. Other atoms first have to leave theirs.", "simulation": "Our own mean-field rate equations, with 15 sites a nm² and nothing fitted to measurements, ran from the clean face for up to 100 cycles. Residues can go on building up for thousands, so even a growth that isn't marked as still changing may later fall, or stop. By-products never return, one with a metal, Si or B but no C or H leaves no faster than its vapour pressure in that functional allows (where it isn't also a reactant, and the calculated solids and 100 Pa of O2 can make it up; RPBE's is often many powers of ten above the others', and can give false etching), and the face keeps its structure. In a cycle, residues stay on top and block the face, and a solid that their chemical potentials favour is only noted. The precursor was also run by itself, on the steps that all its cycles on this face share, and once more with its metal's carbides, nitrides, oxides and phosphides free to grow and one atomic layer of the film within reach. Any carbon of its own can also become graphite, with no barrier, in a third such run, and in no other. In those three its own O, and its N except on a nitride, are crowded as its other fragments are. No other solid has a surface of its own, so the model can miss the growth of an oxide that ends a real window. The cycles ended sooner only where they repeated exactly, or were very slow to integrate. Any others are marked as still changing if their deposit varied by over 5% plus 0.005 atoms a nm² in the last 30, unless they swing. A swing's mean can depend on the time steps. Bare foreign adatoms that are under 1e-20 a site name no solid, unless the face also holds islands of them, or bare carbon chains.", "crowding": "A fragment's binding weakens as in DFT's layers of it, or of one with the same two or more atoms other than H, and steeply beyond the densest, which a small cell can make too sharp for a large ligand. Any other, and NH3, is raised by the layer's spreading pressure times its van der Waals footprint, and if it's volatile by at most its binding. Any attraction in DFT's layers is left out, unless single atoms gather into islands. A gas with a calculated vapour pressure counts as volatile above 1e-4 Pa, a sharp switch that can itself start or stop the growth. Only this cycle's own layers lend their curves, so another cycle on this face may crowd the same fragment differently. A molecule that may lie on top of the layer takes almost no room, so one that evaporates slowly can pile up past a layer. A metal complex's saddle is raised as its reactants are, and any other by the mean of its two sides. There are no hydrogen bonds between unlike species, so NH3 and H2O are hindered too much. In 5678 of our rev-vdW-DF2 calculations of a fragment or a saddle in a layer of another, made after this rule was chosen, the mean rise was 0.52 eV, and 0.80 eV by this rule, whose mean error was 0.50 eV (77% of the rises' mean size). 40% of those layers were of O, CO, Cl or F, and 75% on pure metals. A full layer can jam, since a step's products need their whole size in it, which can give a false lack of growth. Growth can be very sensitive to those sizes: making one residue 7% smaller cut one cycle's a hundredfold, and giving fragments that differ only in H their own sizes, in place of one, moved some onsets by over 200 K, in several functionals alike. The model also assumes that H crowds only H, that bare metal atoms crowd only each other, that a co-reactant's own O, N, halogen, Si, B, Al or Zn species crowd only each other (but for O beside a halide or oxide precursor), and that all the rest crowd each other. In DFT's layers those groups do crowd each other. The assumption stands in for a real layer's defects and for reactions on top of it, so the groups' amounts can add up to more than a real face holds. One further run has a single group."}, "checks_against_measurements": ["This model missed our pass mark against published processes (70% of each outcome right, and temperatures within 50 K, better than guessing their median and 75% in order). So did an earlier version, whose cases guided its changes. It ran at its own doses, on flat faces, and is fitted to no case, but wasn't built blind to any. Growth counted, self-limited or not, at any temperature that the paper tried, unless one foreign solid stayed favoured. The figures are rev-vdW-DF2's. Its new cases are too few for a pass. Of 6 processes that grew the metal, it grew it in 3, but all of those are just old cases with one more dose. In 6 that grew an oxide or a nitride, it grew no metal, but nothing else either. For 7 precursors, its temperatures of decomposition were a mean 219 K from the published ones (42% of the absolute temperature; +162 K with its sign), or 120 K (23%; +40 K) if their carbon can become graphite, against 85 K for guessing their median. Many of the published ones are only upper bounds, and one is disputed. On the old cases, which are no test of the changes, it grew the metal in 19 of the 24 that did (RPBE in 4, and rev-vdW-DF2 in 2 if every adsorbate crowds every other), and wrongly in 3 of the 11 that didn't. It was off by 78 K (16%; +58 K) in 18 lowest reported temperatures of growth, against 47 K for guessing, and by 267 K (50%; +255 K) in 8 of decomposition, or 126 K (24%; +37 K) with graphite, against 86 K. Temperatures outside 50 to 650 °C count as those ends, and without graphite 9 of the 15 precursors didn't decompose below 650 °C. Most of the processes that grew the metal burn the ligands of Ru, Rh or Ir, and none confirms the model's growth from a chloride, or of a silicide or an aluminide.", "The model also missed our pass mark on published processes for Co, Cu, Ni, Pt, W and four nitrides, with no silicide or aluminide among them. They were listed beforehand, but the model was then changed after runs on closely related cycles, and a few weren't calculated. In rev-vdW-DF2 it grew the metal in 13 of 15 that did (7 if every adsorbate crowds every other, and 4 in RPBE), though two of those were only a Cu precursor's own decomposition. The count stayed at 13 until more of nitrogen's steps were added, which made it 14, but that came after these results had been seen, so the gain is no test. It grew the metal in just 2 of 12 more that had been set aside as poorer tests. It grew a conducting nitride in 2 of 10 that did, and only from 450 °C. Of 28 that gave an oxide, another nitride or nothing, it wrongly grew the conductor in 11 (4 with that crowding), and nothing in 14. With O₂ or O₃ as the only co-reactant, all 12 processes of Co, Cu, Ni and W really gave oxides, but it gave the metal in 7. It was off by a mean 122 K (23% of the absolute temperature; +89 K with its sign) in 11 lowest reported temperatures of growth, most of all on the nitrides, against 79 K for guessing their median. In 11 temperatures of decomposition, many only bounds and none on Cu or Ni, it was off by 264 K (51%; +264 K), or 135 K (26%; +84 K) with graphite, against 66 K. Those figures count as 650 °C the 2 that didn't grow below that, and the 7 that didn't decompose (1 with graphite).", "Against the tabulated enthalpies of 26 whole reactions of 12 precursors (halides, carbonyls and RuO₄), for each molecule of precursor, the mean absolute error was 1.57 eV (47% of the mean size) in rev-vdW-DF2, 1.59 (47%) in r²SCAN+rVV10, 1.94 (57%) in optB88-vdW and 1.76 (52%) in RPBE. Every one was too far uphill in every method, so the methods' spread doesn't show this error. VASP repeated three of them in all but RPBE, and was a further 0.05 to 0.36 eV uphill (2% to 13% of the error). In rev-vdW-DF2, 93 differences between them of over 0.3 eV (5.1 on average) were 15% off, and 95% had the right sign. So rev-vdW-DF2 missed our pass mark (0.5 eV and 15%). For 3 that burn two precursors' ligands, the mean absolute error was 5.53 eV (8.9% of the mean size) in rev-vdW-DF2, 4.46 (7.1%) in r²SCAN+rVV10, 5.67 (9.1%) in optB88-vdW and 4.88 (7.8%) in RPBE. So rev-vdW-DF2 missed our pass mark (the same).", "Against 15 barriers of small molecules on Ru, Rh, Ir and NiAl, derived from measurements (three are those of functionals that match molecular beams, one of them RPBE), the mean absolute error was 0.41 eV (46% of the mean size) in rev-vdW-DF2, 0.50 (55%) in r²SCAN+rVV10, 0.35 (39%) in optB88-vdW and 0.16 (18%) in RPBE. On average rev-vdW-DF2 put the 7 from the gas 0.56 eV (77%) too low, the 5 splittings on the surface 0.29 eV (31%) too low and the 3 recombinations 0.28 eV (22%) too high. In rev-vdW-DF2, 29 differences between them of over 0.2 eV (0.87 on average) were 58% off, and 86% had the right sign. So rev-vdW-DF2 missed our pass mark (0.2 eV and 25%, with differences under 50% off and 85% right in sign). RPBE met it. Trends between faces are barely tested. No measured case had a halogen, a precursor or a large ligand, or was on Mo or a silicide.", "Against 9 binding energies of H, O and small molecules on Ru, Rh and Ir, derived from measurements, the mean absolute error was 0.33 eV (29% of the mean size) in rev-vdW-DF2, 0.49 (43%) in r²SCAN+rVV10, 0.33 (29%) in optB88-vdW and 0.29 (25%) in RPBE. In rev-vdW-DF2, all of them were too strong. RPBE's error is mostly that of NH₃ and two alkanes, which it binds too weakly or not at all. In rev-vdW-DF2, 7 differences between them of over 0.2 eV (0.61 on average) were 25% off, and 100% had the right sign. So rev-vdW-DF2 missed our pass mark (0.2 eV and 25%, with differences under 50% off and 85% right in sign). Trends between faces are barely tested. No measured case had a halogen, a precursor or a large ligand, or was on Mo or a compound."], "this_network": {"fragments": 11, "steps": {"with a saddle": 5, "with no saddle on their lowest proposed path": 1, "with an estimated top": 2, "dropped, since a fragment of theirs falls apart by itself": 2}, "layers": 3}, "how_steps_are_given": "Each functional's list is the reaction energy and the barrier (electronic, in eV), and log10 of the rate constant per second at 200, 300 and 400 °C. All are for the bare face, and count from reactants that lie apart, so crowding changes them. A rate is the constant times each reactant's coverage, and a landing's is for one site at its dose's pressure. The bonds and the prefactor are rev-vdW-DF2's, and the prefactor goes with the electronic barrier at 300 °C. The lists of fastest steps rank only scissions, chosen transfers and desorption, and not additions or most other reverse steps, which may be faster.", "cycle": {"simulation": "rev-vdW-DF2's at 225 °C", "outcome": "self-limited growth", "its last cycle's balance for each Cu atom, to two figures, without traces but with side reactions, which an endless supply of gas can make huge": "0.089 [CuCl]3(g) + 0.18 [CuCl]4(g) + 10 HI(g) → Cu(s) + 4.6 H2(g) + 5.1 I2(g) + HCl(g)", "doubt": "For its gases to leave at 225 °C, the model's crowding has to weaken their binding: I2's by at least 1.8 eV. On a real face they may stay, or react in another way.", "route": "One closed route along that cycle's net flows, for one unit of Cu. Others run beside it, so its net reaction needn't be the balance. On balance this route takes up no HI.", "net": {"reaction": "1/4 [CuCl]4(g) + 1/2 H2(g) → Cu(s) + HCl(g)", "electronic energy, and free energy at 200, 300 and 400 °C with each gas at 1 bar, in eV": {"rev-vdW-DF2": [-0.13, -0.24, -0.27, -0.29], "r²SCAN+rVV10": [-0.23, -0.34, -0.36, -0.38], "optB88-vdW": [-0.07, -0.18, -0.2, -0.22], "RPBE": [0.07, -0.04, -0.06, -0.08]}, "agreement": "The functionals agree on the sign at 300 °C, where they differ by up to 0.30 eV, or 135% of its mean size.", "by_other_methods": {"about": "Enthalpy at 298 K, partly from measurement. The gases and the solid's free atoms are in each method, in Gaussians, with rev-vdW-DF2's vibrations. The atoms condense by their elements' measured enthalpies of sublimation (CRC Handbook, 2000), and a compound forms from its elements in rev-vdW-DF2. It has no spin–orbit coupling, whose lowering of a heavy atom would put deposition further downhill. No rate or simulation uses it. Against the tabulated enthalpies of 12 reductions of gaseous halides and oxides by H₂, the mean absolute error was 0.46 eV (20% of the mean size) in ωB97M-V, 0.55 (23%) in ωB97M(2) and 0.35 (15%) in CCSD(T). So ωB97M-V missed our pass mark (0.5 eV and 15%). On the 26 reactions by which the slabs' methods were checked, the mean absolute error was 0.72 eV (21% of the mean size) in ωB97M-V, 0.85 (25%) in ωB97M(2) and 0.32 (9.4%) in CCSD(T). On the 3 that burn ligands, the mean absolute error was 1.68 eV (2.7% of the mean size) in ωB97M-V, 1.68 (2.7%) in ωB97M(2) and 0.32 (2.1%) in CCSD(T) (on the 1 that gave a value). No scored case had Rh or Ir.", "enthalpy_at_25_°C_eV": {"CCSD(T)": 0.22, "ωB97M-V": 0.03, "ωB97M(2)": 0.22}}}, "doses": [{"dose": "[CuCl]3", "sum": "1/4 [CuCl]4(g) → Cu(s) + Cl*", "steps": [{"step": "[CuCl]4(g) → 4 CuCl*", "times": "1/4", "rev-vdW-DF2": [-1.95, 0.0, 3.5, 3.3, 3.1], "r²SCAN+rVV10": [-2.77, 0.0, 3.6, 3.4, 3.2], "optB88-vdW": [-2.06, 0.0, 3.5, 3.4, 3.1], "RPBE": [0.03, 0.03, -1.7, -1.7, -1.8]}, {"step": "CuCl* → Cu* + Cl*", "rev-vdW-DF2": [0.05, 0.18, 10.5, 10.8, 11.1], "r²SCAN+rVV10": [0.04, 0.18, 10.4, 10.8, 11.0], "optB88-vdW": [0.07, 0.19, 10.4, 10.8, 11.0], "RPBE": [0.14, 0.25, 9.7, 10.2, 10.5], "bonds_at_the_saddle": "Cu–Cl 3.08 Å", "log10_prefactor": 12.4}, {"step": "Cu* → Cu(s)", "reaction_energy_eV": {"rev-vdW-DF2": -0.81, "r²SCAN+rVV10": -0.97, "optB88-vdW": -0.76, "RPBE": -0.7}}]}, {"dose": "HI", "sum": "HI(g) + Cl* → HCl(g) + I*", "steps": [{"step": "HI(g) → HI*", "rev-vdW-DF2": [-0.33, 0.0, 4.9, 4.8, 4.8], "r²SCAN+rVV10": [-0.46, 0.0, 4.9, 4.8, 4.8], "optB88-vdW": [-0.36, 0.0, 4.9, 4.8, 4.8], "RPBE": [0.16, 0.16, 1.7, 2.2, 2.6]}, {"step": "Cl* + HI* → HCl* + I*", "note": "Its lowest proposed path had no saddle. Any further barrier is the height of a pose on that path over the lowest one.", "rev-vdW-DF2": [-0.47, 0.0, 13.0, 12.7, 12.5], "r²SCAN+rVV10": [-0.43, 0.0, 12.8, 12.6, 12.4], "optB88-vdW": [-0.46, 0.0, 12.8, 12.6, 12.4], "RPBE": [-0.68, 0.0, 12.3, 12.1, 12.0], "log10_prefactor": 12.7}, {"step": "HCl* → HCl(g)", "rev-vdW-DF2": [0.19, 0.19, 11.7, 11.9, 12.0], "r²SCAN+rVV10": [0.25, 0.25, 11.0, 11.4, 11.6], "optB88-vdW": [0.22, 0.22, 11.3, 11.6, 11.8], "RPBE": [-0.05, 0.0, 13.0, 13.1, 13.1], "log10_prefactor": 13.5}]}, {"dose": "H2", "sum": "1/2 H2(g) + I* → HI(g)", "steps": [{"step": "H2(g) → H2*", "times": "1/2", "rev-vdW-DF2": [-0.04, 0.0, 5.8, 5.7, 5.7], "r²SCAN+rVV10": [-0.05, 0.0, 5.8, 5.7, 5.7], "optB88-vdW": [-0.05, 0.0, 5.8, 5.7, 5.7], "RPBE": [0.02, 0.02, 5.8, 5.7, 5.7]}, {"step": "H2* → 2 H*", "times": "1/2", "rev-vdW-DF2": [-0.37, 0.55, 4.8, 5.6, 6.2], "r²SCAN+rVV10": [-0.67, 0.33, 7.1, 7.5, 7.7], "optB88-vdW": [-0.27, 0.67, 3.5, 4.6, 5.3], "RPBE": [-0.19, 0.75, 2.7, 3.9, 4.7], "bonds_at_the_saddle": "H–H 1.00 Å", "log10_prefactor": 10.4}, {"step": "H* + I* → HI*", "note": "Its top isn't a converged saddle, but is held where a learned potential's was.", "rev-vdW-DF2": [1.59, 1.6, -3.2, -0.1, 2.0], "r²SCAN+rVV10": [1.93, 1.94, -6.8, -3.1, -0.6], "optB88-vdW": [1.54, 1.55, -2.6, 0.4, 2.4], "RPBE": [1.44, 1.44, -1.4, 1.3, 3.2], "log10_prefactor": 13.9}, {"step": "HI* → HI(g)", "rev-vdW-DF2": [0.33, 0.33, 10.9, 11.3, 11.6], "r²SCAN+rVV10": [0.46, 0.46, 9.6, 10.3, 10.7], "optB88-vdW": [0.36, 0.36, 10.6, 11.1, 11.4], "RPBE": [-0.16, 0.0, 13.0, 13.1, 13.1], "log10_prefactor": 14.3}]}]}, "competing_reactions": {"fastest_steps_of_each_reactant_and_ligand": {"CuCl*": [{"step": "CuCl* → Cu* + Cl*", "values": "as above"}, {"step": "CuCl* + H* → Cu* + HCl*", "note": "Its top isn't a converged saddle, but is held where a learned potential's was.", "rev-vdW-DF2": [1.18, 1.18, 1.7, 4.0, 5.6], "r²SCAN+rVV10": [1.54, 1.54, -1.8, 1.1, 3.2], "optB88-vdW": [1.15, 1.16, 2.0, 4.2, 5.8], "RPBE": [0.9, 1.0, 3.7, 5.6, 7.0], "log10_prefactor": 14.4}, {"step": "CuCl* → CuCl(g)", "rev-vdW-DF2": [2.44, 2.44, -9.7, -5.3, -2.2], "r²SCAN+rVV10": [2.93, 2.93, -14.9, -9.6, -5.9], "optB88-vdW": [2.47, 2.47, -9.9, -5.5, -2.4], "RPBE": [1.69, 1.69, -1.7, 1.3, 3.4], "log10_prefactor": 16.2}], "HI*": [{"step": "Cl* + HI* → HCl* + I*", "values": "as above"}, {"step": "HI* → H* + I*", "note": "Its top isn't a converged saddle, but is held where a learned potential's was.", "rev-vdW-DF2": [-1.59, 0.01, 12.3, 12.3, 12.3], "r²SCAN+rVV10": [-1.93, 0.01, 12.3, 12.3, 12.3], "optB88-vdW": [-1.54, 0.01, 12.3, 12.3, 12.4], "RPBE": [-1.44, 0.0, 12.4, 12.4, 12.4], "log10_prefactor": 12.4}, {"step": "HI* → HI(g)", "values": "as above"}], "H2*": [{"step": "H2* → H2(g)", "rev-vdW-DF2": [0.04, 0.04, 11.2, 11.1, 11.0], "r²SCAN+rVV10": [0.05, 0.05, 11.1, 11.1, 11.0], "optB88-vdW": [0.05, 0.05, 11.1, 11.0, 11.0], "RPBE": [-0.02, 0.0, 11.9, 11.6, 11.5], "log10_prefactor": 11.4}, {"step": "H2* → 2 H*", "values": "as above"}, {"step": "H2* + Cl* → HCl* + H*", "rev-vdW-DF2": [0.75, 1.03, -0.1, 1.6, 2.8], "r²SCAN+rVV10": [0.83, 1.03, 0.0, 1.7, 2.9], "optB88-vdW": [0.81, 1.11, -0.9, 1.0, 2.2], "RPBE": [0.57, 1.09, -0.7, 1.1, 2.3], "bonds_at_the_saddle": "H–H 1.08 Å, H–Cl 1.59 Å", "log10_prefactor": 10.7}]}, "the_precursor_alone": {"about": "One dose and purge of the precursor on the clean face at 400 °C, in rev-vdW-DF2's simulation.", "gases_given_off_less_taken_up_per_nm2": {"[CuCl]3(g)": -1.6, "[CuCl]4(g)": -0.59, "CuCl(g)": -0.21}, "left_on_each_nm2": {"Cl*": 7.4}, "one_of_its_routes": "[CuCl]3(g) → 3 Cu(s) + 3 Cl*", "steps": [{"step": "[CuCl]3(g) → 3 CuCl*", "rev-vdW-DF2": [-1.77, 0.0, 2.9, 3.3, 3.4], "r²SCAN+rVV10": [-2.42, 0.0, 2.6, 3.0, 3.3], "optB88-vdW": [-1.87, 0.0, 2.8, 3.2, 3.4], "RPBE": [-0.22, 0.0, 2.0, 2.0, 2.0]}, {"step": "CuCl* → Cu* + Cl*", "times": "3", "values": "as above"}, {"step": "Cu* → Cu(s)", "times": "3", "values": "as above"}]}, "by_thermodynamics": {"about": "Each reactant's most favourable overall reaction by itself or with the film, whatever its rate, among the calculated solids and this network's gases, by rev-vdW-DF2's free energy at 300 °C.", "[CuCl]3": {"reaction": "[CuCl]4(g) → 4 CuCl(s)", "electronic energy, and free energy at 200, 300 and 400 °C with each gas at 1 bar, in eV": {"rev-vdW-DF2": [-1.08, -0.29, -0.14, 0.01], "r²SCAN+rVV10": [-1.72, -0.92, -0.77, -0.62], "optB88-vdW": [-1.43, -0.63, -0.48, -0.33], "RPBE": [1.23, 2.03, 2.17, 2.32]}, "agreement": "The functionals disagree on the sign at 300 °C, where they differ by up to 2.94 eV, or 330% of its mean size."}, "HI": {"reaction": "Cu(s) + HI(g) → CuI(s) + 1/2 H2(g)", "electronic energy, and free energy at 200, 300 and 400 °C with each gas at 1 bar, in eV": {"rev-vdW-DF2": [-0.65, -0.26, -0.19, -0.12], "r²SCAN+rVV10": [-0.72, -0.34, -0.27, -0.2], "optB88-vdW": [-0.77, -0.39, -0.32, -0.25], "RPBE": [-0.27, 0.12, 0.19, 0.26]}, "agreement": "The functionals disagree on the sign at 300 °C, where they differ by up to 0.51 eV, or 210% of its mean size."}, "H2": "none"}, "decomposition_in_the_gas": {"method": "Single points in Gaussian bases in our DFT code, on PBE0-D3(BJ) structures, for the single steps that a search with the learned potential OrbMol-v2 found likeliest. Saddles have transition-state theory's rates, and bonds that break without one a ceiling, from rejoining at every collision. The rates are for 10 Pa of the vapour in 100 Pa of N2, and are forward ones alone, so less is lost where the products rejoin. Surfaces, chains and routes of several steps aren't counted, and can be far faster. Against 5 measured rates of silanes' and aluminium alkyls' eliminations at high pressure, the rates were off by a mean factor of 18.1 in ωB97M-V, 19.8 in PBE0-D3(BJ) and 86.0 in r²SCAN-D4. As free-energy barriers, in ωB97M-V, 8 differences between them of over 0.2 eV (0.68 on average) were 29% off, and 100% had the right sign. So ωB97M-V missed our pass mark (tenfold, with differences under 50% off and 85% right in sign). No transition metal's rate was checked, nor the slowing at low pressure. These rates aren't in the simulation.", "[CuCl]3": {"fastest_at_400_°C": "CuCl → Cu + Cl", "doubts": ["These are the rates of the route through single CuCl alone, and neither the vapour's rate nor a ceiling on it: at 300 °C it's mostly oligomers, which may decompose far faster by themselves."], "log10 of the calculated channels' forward rate per second at 200, 300 and 400 °C": {"ωB97M-V": [-45.8, -35.2, -27.9], "PBE0-D3(BJ)": [-34.2, -27.0], "r²SCAN-D4": [-48.6, -37.5, -29.8], "ωB97M(2)": [-47.5, -36.6, -29.0]}, "notes_on_the_results": {"doubts": ["The splitting of Cu2Cl2 or Cu3Cl3 or Cu4Cl4 isn't counted as decomposition. In ωB97M-V, under 0.1% of the formula units in 10 Pa are single CuCl at 100 °C, and under 0.1% at 400 °C. The total lacks their reactions with each other, and the oligomers' own channels."]}}, "HI": {"fastest_at_400_°C": "HI → H + I", "log10 of a ceiling on the calculated channels' forward rate per second at 200, 300 and 400 °C": {"ωB97M-V": [-24.1, -18.8, -15.0], "PBE0-D3(BJ)": [-24.3, -18.9, -15.1], "r²SCAN-D4": [-24.6, -19.2, -15.3], "ωB97M(2)": [-24.9, -19.4, -15.6], "CCSD(T)": [-25.1, -19.6, -15.7]}}, "H2": {"fastest_at_400_°C": "H2 → 2 H", "log10 of a ceiling on the calculated channels' forward rate per second at 200, 300 and 400 °C": {"ωB97M-V": [-39.8, -31.6, -25.8], "PBE0-D3(BJ)": [-38.0, -30.1, -24.5], "r²SCAN-D4": [-39.4, -31.3, -25.6], "ωB97M(2)": [-39.8, -31.6, -25.8], "CCSD(T)": [-40.2, -31.9, -26.1]}}}}, "simulated_growth": {"about": "Simulated every 25 °C. Growth is the metal's atoms a nm² in the last cycle, and counts from 0.15. It's unlimited, as in chemical vapour deposition, if it's over 30 or if a dose of the precursor by itself still deposits over a quarter as much after 200 to 1,900 s of it, on the shared steps, which lack any traps or routes that this cycle's add. That deposit may then still be changing, by tenfold or more. What one reactant deposits otherwise is named at about that share, and etching is a net loss of the metal. Such rates assume an endless supply of gas. Self-limited growth needn't be saturated, since the cycle may clear the residues that stop a reactant by itself. A window is where growth is self-limited, the metal's share of the deposit is within 9 at.% of the film's, the precursor doesn't go on depositing with its residues, and no foreign solid is named. One is named only if it's favoured at the end of every dose (in unlimited growth, of the precursor's), among the elements and the incomplete set of compounds, nearly all binary, that were calculated. The face also has to hold over one atom a nm² of each of its foreign elements, even if only in whole ligands, so a solid may be favoured within a window too. Of several, the one that gains most for each of its atoms is named, though another may be more stable. All four functionals put every checked deposition from a halide, a carbonyl or RuO4 too far uphill, by about half of its enthalpy's mean size, so a lack of growth, or etching, may be false even where they agree.", "doubt": "For this halide the functionals may err downhill. rev-vdW-DF2's enthalpy of 1/4 [CuCl]4(g) → Cu(s) + 1/2 Cl2(g) at 25 °C is 0.72 eV, 28% under ωB97M-V's 1.00 (which uses the metal's measured sublimation), and optB88-vdW's is near it. So their growth, above all by the precursor alone, may be false or begin too cold. In rev-vdW-DF2 CuCl's dose is over 10,000 times its vapour pressure at 50 °C, so it would probably just condense there. The model doesn't let it, so any growth there may be false. Up to 400 °C the film is etched as CuI in only some functionals (325 to 400 °C in RPBE), so that may be their error. At 325 °C that gas's vapour pressure is about 1e-6 Pa in rev-vdW-DF2, 1e-10 Pa in r²SCAN+rVV10, 1e-7 Pa in optB88-vdW and 1e1 Pa in RPBE.", "rev-vdW-DF2": {"outcomes": {"50 to 475 °C": "self-limited growth", "500 to 650 °C": "etching"}, "°C": [100, 150, 200, 250, 300, 350, 400], "Cu in a cycle": [3.1, 6.3, 7.2, 7.2, 7.2, 7.3, 7.3], "Cu from the precursor alone": [0, 0, 0, 0, 0, 0, 0.013]}, "r²SCAN+rVV10": {"outcomes": {"50 to 75 °C": "self-limited growth, with solid CuI favoured", "100 to 575 °C": "self-limited growth", "600 to 650 °C": "unlimited growth"}, "°C": [100, 150, 200, 250, 300, 350, 400], "Cu in a cycle": [1.0, 2.1, 3.1, 4.9, 7.1, 7.5, 7.5], "Cu from the precursor alone": [0, 0, 0, 0, 0, 0, 0]}, "optB88-vdW": {"outcomes": {"50 to 75 °C": "self-limited growth, with solid CuI favoured", "100 to 475 °C": "self-limited growth", "500 to 650 °C": "etching"}, "°C": [100, 150, 200, 250, 300, 350, 400], "Cu in a cycle": [3.3, 6.7, 7.3, 7.4, 7.4, 7.4, 7.3], "Cu from the precursor alone": [0, 0, 0, 0, 0, 0, 0]}, "RPBE": {"outcomes": {"50 to 125 °C": "no growth of Cu", "150 to 275 °C": "self-limited growth", "300 °C": "no growth of Cu", "325 to 650 °C": "etching"}, "°C": [100, 150, 200, 250, 300, 350, 400], "Cu in a cycle": [0.046, 0.39, 2.7, 4.4, -0.14, -43, -260], "Cu from the precursor alone": [0, 0, 0, -0.013, 0, 0, 0], "at_125_°C_where_the_cycles_give_no_growth": {"left_on_each_nm2": {"I*": 4.5, "Cl*": 4.4}, "most_limiting_step": "Cl* + HI* → HCl* + I*, in the dose and purge of HI. Its barrier on the bare face is 0.00 eV. Made ten times faster both ways, it raises the growth a few cycles later from 0.14 to 0.55, the most of 8 tried that pile up no residue. Over the last 20 of 200 more cycles the mean growth is 0.55 with that haste, and 0.14 without."}}, "rev-vdW-DF2, if every adsorbate crowds every other": {"50 to 300 °C": "no growth of Cu", "325 to 500 °C": "self-limited growth", "525 to 650 °C": "etching"}, "rev-vdW-DF2, if a metal atom can join or leave the film with one halogen, as at a kink": {"50 to 475 °C": "self-limited growth", "500 to 650 °C": "etching"}}, "one_simulated_cycle": {"about": "Cycle 3 of rev-vdW-DF2's simulation at 225 °C, on each nm². Only the largest amounts are given.", "doses": [{"dose": "[CuCl]3", "gases_given_off_less_taken_up": {"[CuCl]4(g)": -1.3, "[CuCl]3(g)": -0.64}, "left_after_its_purge": {"Cl*": 7.2, "I*": 5.4}}, {"dose": "HI", "gases_given_off_less_taken_up": {"HI(g)": -74, "I2(g)": 37, "H2(g)": 33, "HCl(g)": 7.2}, "left_after_its_purge": {"I*": 5.5}}, {"dose": "H2", "gases_given_off_less_taken_up": {"HI(g)": 0.094, "H2(g)": -0.047, "I2(g)": 0.0078}, "left_after_its_purge": {"I*": 5.4}}]}, "simulated_window_up_to_400_°C": {"rev-vdW-DF2": "50 to 400 °C", "r²SCAN+rVV10": "100 to 400 °C", "optB88-vdW": "100 to 400 °C", "RPBE": "150 to 275 °C", "agreement": "All have one, and share 150 to 275 °C.", "rev-vdW-DF2, if every adsorbate crowds every other": "325 to 400 °C", "rev-vdW-DF2, if a metal atom can join or leave the film with one halogen, as at a kink": "50 to 400 °C", "self-limited growth, without the window's other conditions": {"rev-vdW-DF2": "50 to 400 °C", "r²SCAN+rVV10": "50 to 400 °C", "optB88-vdW": "50 to 400 °C", "RPBE": "150 to 275 °C"}}}